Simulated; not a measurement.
{"series": "Permittivity and gap: rutile TiO₂ with 2 Al for Ti and 1 O vacancy in 16 formula units, in the lowest arrangement found, as a (hkl) film strained 50% of the way to the lattice of IrO₂", "what_changes": "the film's plane", "about": "These values are gathered from the members' own records, and the series may have further members that aren't given here. A pair of members is compared in the methods that have both. The methods disagree on it if two put it in opposite orders, each by more than any stated margin, and it's otherwise too close to tell if one is within that margin. Signs are counted likewise. A percentage is null where the mean size is within the margin. Agreement between methods doesn't show that they're right.", "quantities": [{"quantity": "1000 over the static permittivity normal to the film", "methods_and_checks": ["DFT in VASP at 0 K, in small ordered cells, from structures that the learned potential PET-MAD proposed. Each functional has its own relaxations. A ferroelectric cell's permittivity is that of one frozen domain. So a dopant or strain that makes it more polar can lower it here, and yet raise it at room temperature, by bringing the Curie point nearer. No such permittivity has a check against measurements. Of the checks against measurements that bear on such cells, r²SCAN+rVV10 passed 1 and missed 4, as the members' records say. It missed the check of changes with doping and alloying. A doped cell is one arrangement in one shape of cell, either of which can decide the sign of a change. Undoped rutile TiO₂ is much too soft here. Its permittivity in r²SCAN+rVV10 is about 270 along a and 440 along c, against a measured 90 and 167 at room temperature, and 115 and 251 at 4 K (Samara and Peercy). So it probably turns polar too readily with strain or dopants. In PBEsol even the stress-free crystal distorts, by its vibration at (½, ½, ¼), which the real one doesn't."], "members": [{"member": "(101)", "note": "By formal charges, its ions' shifts give a polarisation in µC/cm² of 7.7 in r²SCAN+rVV10, 9.6 in PBEsol and 7.9 in the LDA. Its own record lists a doubt.", "r²SCAN+rVV10": 1.9, "PBEsol": 3.3, "LDA": 3.4}, {"member": "(110)", "note": "By formal charges, its ions' shifts give a polarisation in µC/cm² of 16.6 in r²SCAN+rVV10, 19.4 in PBEsol and 16.4 in the LDA. Its own record lists a doubt.", "r²SCAN+rVV10": 14.0, "PBEsol": 15.0, "LDA": 15.3}], "agreement": {"margin": 0.4, "all methods": {"on_each_member's_sign": {"agree": 2, "disagree": 0}, "on_each_pair's_order": {"agree": 1, "disagree": 0}}, "PBEsol against r²SCAN+rVV10": {"on_each_member's_sign": {"agree": 2, "disagree": 0}, "on_each_pair's_order": {"agree": 1, "disagree": 0}, "mean_difference": 1.2, "mean_absolute_difference_as_percent_of_the_mean_size": 15.1, "mean_absolute_difference_in_changes_between_members_as_percent_of_their_mean_size": 3.3}, "LDA against r²SCAN+rVV10": {"on_each_member's_sign": {"agree": 2, "disagree": 0}, "on_each_pair's_order": {"agree": 1, "disagree": 0}, "mean_difference": 1.4, "mean_absolute_difference_as_percent_of_the_mean_size": 17.6, "mean_absolute_difference_in_changes_between_members_as_percent_of_their_mean_size": 1.7}}}, {"quantity": "1000 over the mean static permittivity", "methods_and_checks": ["DFT in VASP at 0 K, in small ordered cells, from structures that the learned potential PET-MAD proposed. Each functional has its own relaxations. A ferroelectric cell's permittivity is that of one frozen domain. So a dopant or strain that makes it more polar can lower it here, and yet raise it at room temperature, by bringing the Curie point nearer. No such permittivity has a check against measurements. Of the checks against measurements that bear on such cells, r²SCAN+rVV10 passed 1 and missed 4, as the members' records say. It missed the check of changes with doping and alloying. A doped cell is one arrangement in one shape of cell, either of which can decide the sign of a change. Undoped rutile TiO₂ is much too soft here. Its permittivity in r²SCAN+rVV10 is about 270 along a and 440 along c, against a measured 90 and 167 at room temperature, and 115 and 251 at 4 K (Samara and Peercy). So it probably turns polar too readily with strain or dopants. In PBEsol even the stress-free crystal distorts, by its vibration at (½, ½, ¼), which the real one doesn't."], "members": [{"member": "(101)", "note": "By formal charges, its ions' shifts give a polarisation in µC/cm² of 7.7 in r²SCAN+rVV10, 9.6 in PBEsol and 7.9 in the LDA. Its own record lists a doubt.", "r²SCAN+rVV10": 3.4, "PBEsol": 4.9, "LDA": 5.6}, {"member": "(110)", "note": "By formal charges, its ions' shifts give a polarisation in µC/cm² of 16.6 in r²SCAN+rVV10, 19.4 in PBEsol and 16.4 in the LDA. Its own record lists a doubt.", "r²SCAN+rVV10": 12.6, "PBEsol": 13.0, "LDA": 12.3}], "agreement": {"margin": 0.4, "all methods": {"on_each_member's_sign": {"agree": 2, "disagree": 0}, "on_each_pair's_order": {"agree": 1, "disagree": 0}}, "PBEsol against r²SCAN+rVV10": {"on_each_member's_sign": {"agree": 2, "disagree": 0}, "on_each_pair's_order": {"agree": 1, "disagree": 0}, "mean_difference": 0.95, "mean_absolute_difference_as_percent_of_the_mean_size": 11.9, "mean_absolute_difference_in_changes_between_members_as_percent_of_their_mean_size": 12.0}, "LDA against r²SCAN+rVV10": {"on_each_member's_sign": {"agree": 2, "disagree": 0}, "on_each_pair's_order": {"agree": 1, "disagree": 0}, "mean_difference": 0.95, "mean_absolute_difference_as_percent_of_the_mean_size": 15.6, "mean_absolute_difference_in_changes_between_members_as_percent_of_their_mean_size": 27.2}}}, {"quantity": "the permittivity between fields of ±1 MV/cm normal to the film", "methods_and_checks": ["DFT in VASP at 0 K, in small ordered cells, from structures that the learned potential PET-MAD proposed. Each functional has its own relaxations. Of the checks against measurements that bear on such cells, r²SCAN+rVV10 passed none and missed 1, as the members' records say. A doped cell is one arrangement in one shape of cell, either of which can decide the sign of a change."], "members": [{"member": "(101)", "note": "The field switches it in PBEsol. Its own record lists a doubt.", "r²SCAN+rVV10": 183.0, "PBEsol": 232.0, "LDA": 171.0}, {"member": "(110)", "note": "Its own record lists a doubt.", "r²SCAN+rVV10": 71.4, "PBEsol": 66.5, "LDA": 65.9}], "agreement": {"margin": 5.1, "all methods": {"on_each_member's_sign": {"agree": 2, "disagree": 0}, "on_each_pair's_order": {"agree": 1, "disagree": 0}}, "PBEsol against r²SCAN+rVV10": {"on_each_member's_sign": {"agree": 2, "disagree": 0}, "on_each_pair's_order": {"agree": 1, "disagree": 0}, "mean_difference": 22.0, "mean_absolute_difference_as_percent_of_the_mean_size": 21.2, "mean_absolute_difference_in_changes_between_members_as_percent_of_their_mean_size": 48.3}, "LDA against r²SCAN+rVV10": {"on_each_member's_sign": {"agree": 2, "disagree": 0}, "on_each_pair's_order": {"agree": 1, "disagree": 0}, "mean_difference": -8.75, "mean_absolute_difference_as_percent_of_the_mean_size": 6.9, "mean_absolute_difference_in_changes_between_members_as_percent_of_their_mean_size": 5.8}}}, {"quantity": "the gap, in eV", "methods_and_checks": ["DFT in VASP at 0 K, in small ordered cells, from structures that the learned potential PET-MAD proposed. Each functional has its own relaxations, but for the hybrids and any G₀W₀, which are on the r²SCAN+rVV10 structures. Of the checks against measurements that bear on such cells, HSE06 passed 1 and missed none, as the members' records say. A doped cell is one arrangement in one shape of cell, either of which can decide the sign of a change."], "members": [{"member": "(101)", "note": "Its own record lists a doubt.", "r²SCAN+rVV10": 2.32, "PBEsol": 2.0, "LDA": 1.94, "HSE06": 3.52, "dielectric-dependent hybrid": 3.32}, {"member": "(110)", "note": "Its own record lists a doubt.", "r²SCAN+rVV10": 2.39, "PBEsol": 2.06, "LDA": 1.97, "HSE06": 3.58, "dielectric-dependent hybrid": 3.38}], "agreement": {"margin": 0.02, "all methods": {"on_each_member's_sign": {"agree": 2, "disagree": 0}, "on_each_pair's_order": {"agree": 1, "disagree": 0}}, "PBEsol against r²SCAN+rVV10": {"on_each_member's_sign": {"agree": 2, "disagree": 0}, "on_each_pair's_order": {"agree": 1, "disagree": 0}, "mean_difference": -0.325, "mean_absolute_difference_as_percent_of_the_mean_size": 13.8, "mean_absolute_difference_in_changes_between_members_as_percent_of_their_mean_size": 14.3}, "LDA against r²SCAN+rVV10": {"on_each_member's_sign": {"agree": 2, "disagree": 0}, "on_each_pair's_order": {"agree": 1, "disagree": 0}, "mean_difference": -0.4, "mean_absolute_difference_as_percent_of_the_mean_size": 17.0, "mean_absolute_difference_in_changes_between_members_as_percent_of_their_mean_size": 57.1}, "HSE06 against r²SCAN+rVV10": {"on_each_member's_sign": {"agree": 2, "disagree": 0}, "on_each_pair's_order": {"agree": 1, "disagree": 0}, "mean_difference": 1.2, "mean_absolute_difference_as_percent_of_the_mean_size": 50.7, "mean_absolute_difference_in_changes_between_members_as_percent_of_their_mean_size": 14.3}, "dielectric-dependent hybrid against r²SCAN+rVV10": {"on_each_member's_sign": {"agree": 2, "disagree": 0}, "on_each_pair's_order": {"agree": 1, "disagree": 0}, "mean_difference": 0.995, "mean_absolute_difference_as_percent_of_the_mean_size": 42.3, "mean_absolute_difference_in_changes_between_members_as_percent_of_their_mean_size": 14.3}}}]}